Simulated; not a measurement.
{"formula": "Ta2Rh3", "space_group": "Fdd2", "property": "optical response and colour of a metal", "method": {"name": "r²SCAN", "program": "dft", "known_error": "In our tests on 21 metals, its reflectance near 633 nm missed the measured one by 4 percentage points in the median, but by 19 to 28 in copper, TiN and AuAl₂, and in an earlier test by 38 in VN."}, "notes": ["The spectrum is that of independent particles, without local fields or spin–orbit coupling. The free electrons' damping isn't calculated, but taken as 0.1 eV. The transitions between bands are smeared by 0.1 eV, and their lifetimes, which would smooth peaks and dips, are left out.", "A reflectance is a flat surface's at normal incidence, and the colour is that of its mirror reflection in daylight. They and ε are means over polarisations. The film is free-standing and has that mean ε, and the sunlight is AM1.5G. The sphere is far smaller than the wavelength, and a value for a range is a mean over photon energy.", "The lowest plasmon is taken as the first energy at which ε₁ rises through zero with an ε₂ under 2, or under 5 if that zero is sharp. The strongest peak of energy loss can lie far higher. Over 8 eV ε₁ often grazes zero, so the plasmon can be many eV wide, and another zero could have counted. Its energy hasn't been tested against measurement."], "values": {"unscreened_plasma_energy_of_free_electrons_eV": 2.4, "least_unscreened_plasma_energy_over_polarisations_eV": 2.0, "polarisation_of_plasmon_and_onset": "along c", "lowest_plasmon_eV": 19.26, "interband_onset_eV": null, "reflectance_percent": {"450 nm": 54, "550 nm": 57, "633 nm": 58, "650 nm": 59}, "permittivity_at_633_nm": {"ε1": 5.1, "ε2": 30}, "interband_ε2": {"0.5 eV": 59, "0.75 eV": 69, "1 eV": 53, "1.25 eV": 42, "1.5 eV": 40, "2 eV": 29, "3 eV": 25, "5 eV": 14}, "colour_CIELAB": {"L*": 80, "a*": 0, "b*": 3, "C*": 3}, "sunlight_absorbed_by_an_opaque_piece_percent": 40, "daylight_through_a_10_nm_film_percent": 15, "width_of_hyperbolic_range_eV": 0.0, "absorption_of_a_small_sphere_in_water_um2_per_um3": {"400 to 700 nm": 9.3, "700 to 1350 nm": 3.1}, "mean_interband_ε2_from_800_to_2500_nm": 53}, "structure": {"cell": {"a": 9.436, "b": 13.169, "c": 4.959}, "sites": [["Ta", "16b", 0.0409, 0.1955, 0], ["Rh", "8a", 0, 0, 0.0642], ["Rh", "16b", 0.0559, 0.1017, 0.5394]], "relaxed_in": "r²SCAN", "starting_structure": "a calculated one from the Alexandria database"}, "ground_state": {"method": "r²SCAN", "program": "dft", "energy_above_hull_meV_per_atom": 73, "magnetic_order": "none"}, "notes_on_the_results": {"notes": ["The free electrons' plasma energy is 2.40 eV (2.6 along a, 2.0 along b and 2.6 along c). The plasmon is given for light polarised along c, where the crystal conducts best. That polarisation's ε₁ first rises through zero at 0.28 eV, but with an ε₂ of 99 that is too damped to count as a plasmon. The lowest zero that is sharp, or has little loss, is the plasmon at 19.26 eV.", "For light polarised along c, the ε₂ of the transitions between bands is already over 1 at 0.3 eV, the lowest energy that is looked at, so no onset is given. A clear window, in which it stays under 1 just above the plasmon, is looked for only where the plasmon lies under 5 eV.", "At 633 nm, by axis, ε is 8.9 + 29i along a, 10 + 32i along b and −3.9 + 29i along c. Depending on the polarisation, it reflects 56% along a, 57% along b and 62% along c, a contrast of 6 points.", "The absorption of a small sphere of it in water has no strong, clear peak between 0.5 and 5 eV, but rises to 37 μm² per μm³ by 5 eV. The sphere's plasmon needs ε₁ near −3.5 and a small ε₂.", "From 1.39 eV to 2.12 eV, ε₁ is negative for one polarisation and positive for another, and that is the widest of several such stretches. But to count as hyperbolic it has to be larger in size than ε₂ in both, and no such range is 0.05 eV wide. Within that stretch it comes nearest at 1.72 eV, where ε is 10 + 32i along a, 11 + 34i along b and −5.4 + 36i along c."]}, "run_times": {"this_property": ["r²SCAN single point with independent-particle optics (10 atoms, 480 k-points, 240-point k-mesh for the optics, 175 bands, k·p interpolation between the k-points): 5.5 min on 4 vCPUs (Intel Xeon)."]}}